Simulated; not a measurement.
{"film": "Ru", "face": "Ru(0001)", "precursor": "Ru(acac)2(CO)2", "co_reactants": ["Al(CH3)3"], "abbreviations": {"Hacac": "acetylacetone (enol), C5H8O2", "acac": "acetylacetonate, C5H7O2"}, "about": "A calculated cycle of thermal atomic layer deposition (ALD), in growth on one face of the film itself, so it says nothing of nucleation on another material. Its values are calculated, and use a measurement only where they say so. The precursor and the process may never have been tried, and volatility wasn't calculated. * marks an adsorbed species, (g) a gas and (s) a solid. Formulas show which atoms are joined, and no multiple bonds.", "caveat": "In rev-vdW-DF2's tests of this slab with Cl, CO and an adatom, a finer k-mesh than the energies' moved an energy of adsorption by up to 0.01 eV (0.5%), a wider cell (where the site was the same) by 0.01 eV (0.6%), and more held layers by 0.07 eV (3.3%), where the percentages are of those energies' mean size.", "series": ["Thermal ALD on Ru(0001) with Al(CH3)3, in which the metal's precursor changes", "Thermal ALD on Ru(0001) from Ru(acac)2(CO)2, in which the co-reactant changes", "Thermal ALD from Ru(acac)2(CO)2 and Al(CH3)3, in which the film or its face changes"], "conditions": "Ru(acac)2(CO)2 at 10 Pa for 2 s, then Al(CH3)3 at 100 Pa for 10 s, each followed by 5 s in vacuum. Single Al(CH3)3 units are in equilibrium with larger molecules, which are taken to land as such units with no barrier.", "method": {"slab": "The slab was cut from the crystal at rev-vdW-DF2's lattice (a = 2.711, c = 4.276 Å), and is 6.4 Å thick, with its lowest 50% of atoms held.", "dft": "Plane-wave PAW DFT in our DFT code. Each adsorbed fragment and each step was calculated alone on a slab about 11 to 14 Å wide. Learned potentials proposed poses and paths, and rev-vdW-DF2 gave the structures and the adsorbates' harmonic vibrations. r²SCAN+rVV10, optB88-vdW and RPBE are single points on those. optB88-vdW is close kin to rev-vdW-DF2, so their agreement shows little. RPBE has no dispersion, and can leave a molecule unbound on those structures, which acts as a false barrier to its landing, so its kinetics means little for bulky precursors.", "network": "The steps were listed by rule: the loss of each ligand, the scissions of small fragments, chosen transfers of H and of ligands, and the ways to volatile products. A step outside that list may be faster. A metal complex or silane that any of our cycles doses is taken only in the pose in which it lands, even where a step makes it on the face. Some have a form that is lower by 0.2 to about 2 eV, so such a step can be far too slow. A larger ligand breaks down only by the one or two routes that a rough search with the learned potential PET-MAD found easiest, and takes H in one order. That choice matters: for one Ru precursor, adding other cycles' carbon fragments cut the growth 7 to 600 times, and the precursor's own deposition thousands of times. The co-reactant by itself runs on all this cycle's steps, which depend on the precursor's ligands, so its own deposit, and whether growth counts as self-limited, can differ greatly between cycles on one face.", "rates": "Harmonic transition-state theory, on the adsorbates' own modes less a saddle's lowest, with those under 50 cm⁻¹ raised to that, and ideal gases with their full entropy. There's no tunnelling, and equivalent paths count once. Diffusion and a molecule's landing in its adsorbed state are assumed to have no barrier. An atom joins or leaves a solid, with no barrier, as a bare adatom. On a flat face a lone one usually lies well above the solid, so the last ligand may leave more easily at a real step or island. A metal atom can also do so with one of the face's O, as at a kink, and in a further run with one halogen. Either can give etching, which may or may not be real. Where DFT's layers of a compound film's own elements, or of Al or Zn, gather into islands, atoms also pass straight between those and the solids, which can speed etching as well as growth, though a step's values are a lone adatom's. Other atoms first have to leave theirs.", "simulation": "Our own mean-field rate equations, with 15 sites a nm² and nothing fitted to measurements, ran from the clean face for up to 100 cycles. Residues can go on building up for thousands, so even a growth that isn't marked as still changing may later fall, or stop. By-products never return, one with a metal, Si or B but no C or H leaves no faster than its vapour pressure in that functional allows (where it isn't also a reactant, and the calculated solids and 100 Pa of O2 can make it up; RPBE's is often many powers of ten above the others', and can give false etching), and the face keeps its structure. In a cycle, residues stay on top and block the face, and a solid that their chemical potentials favour is only noted. The precursor was also run by itself, on the steps that all its cycles on this face share, and once more with its metal's carbides, nitrides, oxides and phosphides free to grow and one atomic layer of the film within reach. Any carbon of its own can also become graphite, with no barrier, in a third such run, and in no other. In those three its own O, and its N except on a nitride, are crowded as its other fragments are. No other solid has a surface of its own, so the model can miss the growth of an oxide that ends a real window. The cycles ended sooner only where they repeated exactly, or were very slow to integrate. Any others are marked as still changing if their deposit varied by over 5% plus 0.005 atoms a nm² in the last 30, unless they swing. A swing's mean can depend on the time steps. Bare foreign adatoms that are under 1e-20 a site name no solid, unless the face also holds islands of them, or bare carbon chains.", "crowding": "A fragment's binding weakens as in DFT's layers of it, or of one with the same two or more atoms other than H, and steeply beyond the densest, which a small cell can make too sharp for a large ligand. Any other, and NH3, is raised by the layer's spreading pressure times its van der Waals footprint, and if it's volatile by at most its binding. Any attraction in DFT's layers is left out, unless single atoms gather into islands. A gas with a calculated vapour pressure counts as volatile above 1e-4 Pa, a sharp switch that can itself start or stop the growth. Only this cycle's own layers lend their curves, so another cycle on this face may crowd the same fragment differently. A molecule that may lie on top of the layer takes almost no room, so one that evaporates slowly can pile up past a layer. A metal complex's saddle is raised as its reactants are, and any other by the mean of its two sides. There are no hydrogen bonds between unlike species, so NH3 and H2O are hindered too much. In 5678 of our rev-vdW-DF2 calculations of a fragment or a saddle in a layer of another, made after this rule was chosen, the mean rise was 0.52 eV, and 0.80 eV by this rule, whose mean error was 0.50 eV (77% of the rises' mean size). 40% of those layers were of O, CO, Cl or F, and 75% on pure metals. A full layer can jam, since a step's products need their whole size in it, which can give a false lack of growth. Growth can be very sensitive to those sizes: making one residue 7% smaller cut one cycle's a hundredfold, and giving fragments that differ only in H their own sizes, in place of one, moved some onsets by over 200 K, in several functionals alike. The model also assumes that H crowds only H, that bare metal atoms crowd only each other, that a co-reactant's own O, N, halogen, Si, B, Al or Zn species crowd only each other (but for O beside a halide or oxide precursor), and that all the rest crowd each other. In DFT's layers those groups do crowd each other. The assumption stands in for a real layer's defects and for reactions on top of it, so the groups' amounts can add up to more than a real face holds. One further run has a single group. Where a layer was calculated in two cells, and its lone fragment binds more strongly in the wider one than in the narrower, that gain is left out, as is any smaller repulsion."}, "checks_against_measurements": ["This model missed our pass mark against published processes (70% of each outcome right, and temperatures within 50 K, better than guessing their median and 75% in order). So did an earlier version, whose cases guided its changes. It ran at its own doses, on flat faces, and is fitted to no case, but wasn't built blind to any. Growth counted, self-limited or not, at any temperature that the paper tried, unless one foreign solid stayed favoured. The figures are rev-vdW-DF2's. Its new cases are too few for a pass. Of 6 processes that grew the metal, it grew it in 3, but all of those are just old cases with one more dose. In 6 that grew an oxide or a nitride, it grew no metal, but nothing else either. For 7 precursors, its temperatures of decomposition were a mean 219 K from the published ones (42% of the absolute temperature; +162 K with its sign), or 120 K (23%; +40 K) if their carbon can become graphite, against 85 K for guessing their median. Many of the published ones are only upper bounds, and one is disputed. On the old cases, which are no test of the changes, it grew the metal in 19 of the 24 that did (RPBE in 4, and rev-vdW-DF2 in 2 if every adsorbate crowds every other), and wrongly in 3 of the 11 that didn't. It was off by 78 K (16%; +58 K) in 18 lowest reported temperatures of growth, against 47 K for guessing, and by 267 K (50%; +255 K) in 8 of decomposition, or 126 K (24%; +37 K) with graphite, against 86 K. Temperatures outside 50 to 650 °C count as those ends, and without graphite 9 of the 15 precursors didn't decompose below 650 °C. Most of the processes that grew the metal burn the ligands of Ru, Rh or Ir, and none confirms the model's growth from a chloride, or of a silicide or an aluminide.", "Against the tabulated enthalpies of 26 whole reactions of 12 precursors (halides, carbonyls and RuO₄), for each molecule of precursor, the mean absolute error was 1.57 eV (47% of the mean size) in rev-vdW-DF2, 1.59 (47%) in r²SCAN+rVV10, 1.94 (57%) in optB88-vdW and 1.76 (52%) in RPBE. Every one was too far uphill in every method, so the methods' spread doesn't show this error. VASP repeated three of them in all but RPBE, and was a further 0.05 to 0.36 eV uphill (2% to 13% of the error). In rev-vdW-DF2, 93 differences between them of over 0.3 eV (5.1 on average) were 15% off, and 95% had the right sign. So rev-vdW-DF2 missed our pass mark (0.5 eV and 15%). For 3 that burn two precursors' ligands, the mean absolute error was 5.53 eV (8.9% of the mean size) in rev-vdW-DF2, 4.46 (7.1%) in r²SCAN+rVV10, 5.67 (9.1%) in optB88-vdW and 4.88 (7.8%) in RPBE. So rev-vdW-DF2 missed our pass mark (the same).", "Against 15 barriers of small molecules on Ru, Rh, Ir and NiAl, derived from measurements (three are those of functionals that match molecular beams, one of them RPBE), the mean absolute error was 0.41 eV (46% of the mean size) in rev-vdW-DF2, 0.50 (55%) in r²SCAN+rVV10, 0.35 (39%) in optB88-vdW and 0.16 (18%) in RPBE. On average rev-vdW-DF2 put the 7 from the gas 0.56 eV (77%) too low, the 5 splittings on the surface 0.29 eV (31%) too low and the 3 recombinations 0.28 eV (22%) too high. In rev-vdW-DF2, 29 differences between them of over 0.2 eV (0.87 on average) were 58% off, and 86% had the right sign. So rev-vdW-DF2 missed our pass mark (0.2 eV and 25%, with differences under 50% off and 85% right in sign). RPBE met it. Trends between faces are barely tested. No measured case had a halogen, a precursor or a large ligand, or was on Mo or a silicide.", "Against 9 binding energies of H, O and small molecules on Ru, Rh and Ir, derived from measurements, the mean absolute error was 0.33 eV (29% of the mean size) in rev-vdW-DF2, 0.49 (43%) in r²SCAN+rVV10, 0.33 (29%) in optB88-vdW and 0.29 (25%) in RPBE. In rev-vdW-DF2, all of them were too strong. RPBE's error is mostly that of NH₃ and two alkanes, which it binds too weakly or not at all. In rev-vdW-DF2, 7 differences between them of over 0.2 eV (0.61 on average) were 25% off, and 100% had the right sign. So rev-vdW-DF2 missed our pass mark (0.2 eV and 25%, with differences under 50% off and 85% right in sign). Trends between faces are barely tested. No measured case had a halogen, a precursor or a large ligand, or was on Mo or a compound."], "this_network": {"fragments": 66, "steps": {"with a saddle": 91, "with no saddle on their lowest proposed path": 6, "with an estimated top": 2}, "layers": 13}, "how_steps_are_given": "Each functional's list is the reaction energy and the barrier (electronic, in eV), and log10 of the rate constant per second at 200, 300 and 400 °C. All are for the bare face, and count from reactants that lie apart, so crowding changes them. A rate is the constant times each reactant's coverage, and a landing's is for one site at its dose's pressure. The bonds and the prefactor are rev-vdW-DF2's, and the prefactor goes with the electronic barrier at 300 °C. The lists of fastest steps rank only scissions, chosen transfers and desorption, and not additions or most other reverse steps, which may be faster.", "cycle": {"simulation": "rev-vdW-DF2's at 400 °C", "outcome": "the cycles deposit an excess of the co-reactant's metal, with solid C favoured; the co-reactant by itself, from the clean face, goes on depositing its own metal", "route": "A closed route for one unit of film, which doesn't run at any useful rate. It's pieced together from the commonest steps in any of that simulation's cycles, with a preference for taking up a co-reactant and for ordinary by-products. It builds more of a large ligand than it takes up, by running that ligand's breakdown backwards. That is unlikely to be real, as the listed steps can make few other large molecules.", "net": {"reaction": "Ru(acac)2(CO)2(g) + 2 Al(CH3)3(g) → Ru(s) + 2 Al(acac)(CH3)2(g) + 3/4 Hacac(g) + 1/4 CO2(g)", "electronic energy, and free energy at 200, 300 and 400 °C with each gas at 1 bar, in eV": {"rev-vdW-DF2": [-4.61, -4.15, -4.07, -4.0], "r²SCAN+rVV10": [-4.72, -4.25, -4.18, -4.11], "optB88-vdW": [-4.42, -3.96, -3.89, -3.81], "RPBE": [-4.0, -3.53, -3.46, -3.39]}, "agreement": "The functionals agree on the sign at 300 °C, where they differ by up to 0.72 eV, or 18% of its mean size.", "by_other_methods": {"about": "Enthalpy at 298 K, partly from measurement. The gases and the solid's free atoms are in each method, in Gaussians, with rev-vdW-DF2's vibrations. The atoms condense by their elements' measured enthalpies of sublimation (CRC Handbook, 2000), and a compound forms from its elements in rev-vdW-DF2. It has no spin–orbit coupling, whose lowering of a heavy atom would put deposition further downhill. No rate or simulation uses it. Against the tabulated enthalpies of 12 reductions of gaseous halides and oxides by H₂, the mean absolute error was 0.46 eV (20% of the mean size) in ωB97M-V, 0.55 (23%) in ωB97M(2) and 0.35 (15%) in CCSD(T). So ωB97M-V missed our pass mark (0.5 eV and 15%). On the 26 reactions by which the slabs' methods were checked, the mean absolute error was 0.72 eV (21% of the mean size) in ωB97M-V, 0.85 (25%) in ωB97M(2) and 0.32 (9.4%) in CCSD(T). On the 3 that burn ligands, the mean absolute error was 1.68 eV (2.7% of the mean size) in ωB97M-V, 1.68 (2.7%) in ωB97M(2) and 0.32 (2.1%) in CCSD(T) (on the 1 that gave a value). No scored case had Rh or Ir.", "enthalpy_at_25_°C_eV": {"CCSD(T)": -4.47, "ωB97M-V": -5.0, "ωB97M(2)": -4.17}}}, "doses": [{"dose": "Ru(acac)2(CO)2", "sum": "Ru(acac)2(CO)2(g) + 6 Al(CH3)* → Ru(s) + 2 Al(acac)(CH3)2(g) + 4 Al* + 3/4 Hacac(g) + 1/4 CO2(g)", "steps": [{"step": "Ru(acac)2(CO)2(g) → Ru(acac)2(CO)2*", "rev-vdW-DF2": [-2.88, 0.0, 3.6, 3.6, 3.6], "r²SCAN+rVV10": [-3.7, 0.0, 3.6, 3.6, 3.6], "optB88-vdW": [-2.76, 0.0, 3.6, 3.6, 3.6], "RPBE": [0.52, 0.52, -9.6, -8.7, -8.1]}, {"step": "Ru(acac)2(CO)2* → Ru(acac)2(CO)* + CO*", "times": "1/4", "rev-vdW-DF2": [-1.41, 0.1, 11.3, 11.6, 11.8], "r²SCAN+rVV10": [-1.51, 0.24, 9.8, 10.4, 10.8], "optB88-vdW": [-1.33, 0.02, 12.2, 12.3, 12.4], "RPBE": [-0.73, 0.04, 12.0, 12.2, 12.3], "bonds_at_the_saddle": "Ru–C 2.38 Å", "log10_prefactor": 12.5}, {"step": "Ru(acac)2(CO)* → Ru(acac)(CO)* + acac*", "times": "1/4", "rev-vdW-DF2": [-0.18, 0.48, 7.8, 8.7, 9.3], "r²SCAN+rVV10": [0.02, 0.55, 7.0, 8.0, 8.8], "optB88-vdW": [-0.23, 0.45, 8.1, 9.0, 9.5], "RPBE": [-1.04, 0.22, 10.6, 11.0, 11.3], "bonds_at_the_saddle": "Ru–O 2.95 Å", "log10_prefactor": 12.9}, {"step": "Al(CH3)* → Al* + CH3*", "times": "4", "rev-vdW-DF2": [0.19, 0.79, 3.5, 4.9, 5.9], "r²SCAN+rVV10": [0.16, 0.79, 3.6, 5.0, 5.9], "optB88-vdW": [0.33, 0.87, 2.7, 4.2, 5.3], "RPBE": [0.72, 1.21, -1.0, 1.2, 2.7], "bonds_at_the_saddle": "Al–C 2.50 Å", "log10_prefactor": 11.9}, {"step": "Al(CH3)* + CH3* → Al(CH3)2*", "times": "2", "note": "Its lowest proposed path had no saddle. Any further barrier is the height of a pose on that path over the lowest one.", "rev-vdW-DF2": [0.6, 0.6, 6.7, 8.0, 8.9], "r²SCAN+rVV10": [0.62, 0.62, 6.5, 7.8, 8.8], "optB88-vdW": [0.5, 0.5, 7.8, 8.9, 9.7], "RPBE": [0.48, 0.48, 8.0, 9.0, 9.8], "log10_prefactor": 13.3}, {"step": "CH3* → CH2* + H*", "times": "2", "rev-vdW-DF2": [-0.19, 0.44, 9.4, 10.0, 10.5], "r²SCAN+rVV10": [-0.24, 0.43, 9.4, 10.0, 10.5], "optB88-vdW": [-0.13, 0.49, 8.8, 9.6, 10.1], "RPBE": [-0.12, 0.48, 8.9, 9.6, 10.1], "bonds_at_the_saddle": "C–H 1.59 Å", "log10_prefactor": 13.8}, {"step": "CH2* → CH* + H*", "times": "5/4", "rev-vdW-DF2": [-0.59, 0.07, 12.9, 12.9, 13.0], "r²SCAN+rVV10": [-0.65, 0.06, 13.0, 13.0, 13.0], "optB88-vdW": [-0.57, 0.08, 12.7, 12.8, 12.8], "RPBE": [-0.55, 0.07, 12.8, 12.9, 12.9], "bonds_at_the_saddle": "C–H 1.50 Å", "log10_prefactor": 13.5}, {"step": "CH* → C* + H*", "times": "5/4", "rev-vdW-DF2": [0.05, 0.84, 5.2, 6.6, 7.6], "r²SCAN+rVV10": [-0.04, 0.82, 5.4, 6.8, 7.8], "optB88-vdW": [0.11, 0.9, 4.6, 6.1, 7.2], "RPBE": [0.12, 0.9, 4.7, 6.2, 7.2], "bonds_at_the_saddle": "C–H 1.62 Å", "log10_prefactor": 14.1}, {"step": "Ru(acac)2(CO)2* + H* → Ru(acac)(CO)2* + Hacac*", "times": "3/4", "note": "Its top isn't a converged saddle, but is held where a learned potential's was.", "rev-vdW-DF2": [-1.14, 2.4, 4.5, 5.9], "r²SCAN+rVV10": [-1.0, 1.3, 0.1, 2.6, 4.4], "optB88-vdW": [-0.97, 1.07, 2.5, 4.6, 6.1], "RPBE": [-0.4, 0.88, 4.5, 6.3, 7.5], "log10_prefactor": 14.0}, {"step": "Ru(acac)(CO)2* → Ru(acac)(CO)* + CO*", "times": "3/4", "rev-vdW-DF2": [0.14, 0.37, 10.6, 11.3, 11.9], "r²SCAN+rVV10": [0.18, 0.37, 10.5, 11.3, 11.8], "optB88-vdW": [-0.04, 0.27, 11.5, 12.1, 12.5], "RPBE": [-0.89, 0.07, 13.0, 13.1, 13.1], "bonds_at_the_saddle": "Ru–C 2.89 Å", "log10_prefactor": 14.5}, {"step": "Ru(acac)(CO)* → Ru(acac)* + CO*", "rev-vdW-DF2": [0.16, 0.18, 10.5, 10.7, 10.9], "r²SCAN+rVV10": [0.18, 0.18, 11.6, 11.6, 11.6], "optB88-vdW": [0.14, 0.27, 9.5, 9.9, 10.2], "RPBE": [0.0, 0.83, 3.6, 5.0, 6.0], "bonds_at_the_saddle": "Ru–C 2.34 Å", "log10_prefactor": 12.3}, {"step": "Ru(acac)* → Ru* + acac*", "rev-vdW-DF2": [-0.22, 0.58, 6.5, 7.4, 8.1], "r²SCAN+rVV10": [-0.29, 0.49, 7.5, 8.2, 8.8], "optB88-vdW": [-0.07, 0.67, 5.5, 6.6, 7.4], "RPBE": [0.7, 1.43, -2.6, -0.1, 1.7], "bonds_at_the_saddle": "Ru–O 2.18 Å", "log10_prefactor": 12.5}, {"step": "Hacac* → Hacac(g)", "times": "3/4", "rev-vdW-DF2": [1.78, 1.78, 0.7, 4.0, 6.2], "r²SCAN+rVV10": [2.17, 2.17, -3.4, 0.6, 3.4], "optB88-vdW": [1.73, 1.73, 1.2, 4.4, 6.6], "RPBE": [-0.16, 0.0, 13.0, 13.1, 13.1], "log10_prefactor": 19.7}, {"step": "CO* → C* + O*", "times": "1/4", "rev-vdW-DF2": [-0.25, 2.03, -8.7, -5.1, -2.5], "r²SCAN+rVV10": [-0.44, 2.07, -9.1, -5.4, -2.8], "optB88-vdW": [-0.18, 2.13, -9.8, -5.9, -3.2], "RPBE": [0.21, 2.42, -12.9, -8.5, -5.4], "bonds_at_the_saddle": "C–O 1.77 Å", "log10_prefactor": 12.8}, {"step": "CO* + C* → CCO*", "times": "3/2", "rev-vdW-DF2": [0.63, 1.01, 1.9, 3.7, 5.0], "r²SCAN+rVV10": [0.81, 1.11, 0.8, 2.9, 4.3], "optB88-vdW": [0.62, 1.05, 1.4, 3.4, 4.7], "RPBE": [0.59, 1.03, 1.7, 3.6, 4.9], "bonds_at_the_saddle": "C–C 1.76 Å", "log10_prefactor": 12.6}, {"step": "CCO* + CH2* → CH2C(C)O*", "times": "3/4", "rev-vdW-DF2": [0.27, 0.81, 3.5, 5.0, 6.1], "r²SCAN+rVV10": [0.24, 0.86, 3.0, 4.6, 5.7], "optB88-vdW": [0.24, 0.86, 3.0, 4.6, 5.8], "RPBE": [0.49, 0.9, 2.6, 4.3, 5.4], "bonds_at_the_saddle": "C–C 1.91 Å", "log10_prefactor": 12.2}, {"step": "CH2C(C)O* + H* → CH2C(CH)O*", "times": "3/4", "rev-vdW-DF2": [0.27, 0.64, 6.4, 7.6, 8.5], "r²SCAN+rVV10": [0.33, 0.69, 5.9, 7.2, 8.1], "optB88-vdW": [0.23, 0.64, 6.4, 7.6, 8.5], "RPBE": [0.22, 0.63, 6.5, 7.7, 8.5], "bonds_at_the_saddle": "C–H 1.61 Å", "log10_prefactor": 13.2}, {"step": "CH2C(CH)O* + CCO* → CH2C(O)CHC(C)O*", "times": "3/4", "rev-vdW-DF2": [-0.13, 0.79, 3.9, 5.4, 6.4], "r²SCAN+rVV10": [-0.21, 0.86, 3.2, 4.8, 5.9], "optB88-vdW": [-0.12, 0.79, 3.9, 5.4, 6.4], "RPBE": [0.25, 0.9, 2.7, 4.4, 5.6], "bonds_at_the_saddle": "C–C 1.93 Å", "log10_prefactor": 12.3}, {"step": "CH2C(O)CHC(C)O* + H* → CH2C(O)CHC(CH)O*", "times": "3/4", "rev-vdW-DF2": [0.2, 0.66, 6.3, 7.5, 8.4], "r²SCAN+rVV10": [0.29, 0.7, 5.8, 7.2, 8.1], "optB88-vdW": [0.16, 0.65, 6.3, 7.6, 8.4], "RPBE": [0.2, 0.65, 6.3, 7.6, 8.4], "bonds_at_the_saddle": "C–H 1.62 Å", "log10_prefactor": 13.3}, {"step": "CH2C(O)CHC(CH)O* + H* → CH2C(O)CHC(CH2)O*", "times": "3/4", "rev-vdW-DF2": [-0.43, 0.54, 7.3, 8.4, 9.1], "r²SCAN+rVV10": [-0.42, 0.56, 7.0, 8.1, 8.9], "optB88-vdW": [-0.56, 0.53, 7.4, 8.4, 9.2], "RPBE": [-0.59, 0.53, 7.4, 8.4, 9.1], "bonds_at_the_saddle": "C–H 1.65 Å", "log10_prefactor": 13.1}, {"step": "CH2C(O)CHC(CH2)O* + H* → CH3C(O)CHC(CH2)O*", "times": "3/4", "rev-vdW-DF2": [0.6, 0.77, 5.1, 6.6, 7.6], "r²SCAN+rVV10": [0.65, 0.83, 4.5, 6.1, 7.2], "optB88-vdW": [0.53, 0.78, 5.0, 6.5, 7.5], "RPBE": [0.47, 0.74, 5.4, 6.8, 7.8], "bonds_at_the_saddle": "C–H 1.44 Å", "log10_prefactor": 13.3}, {"step": "CH3C(O)CHC(CH2)O* + H* → acac*", "times": "3/4", "rev-vdW-DF2": [0.54, 0.78, 5.0, 6.5, 7.5], "r²SCAN+rVV10": [0.72, 0.84, 4.0, 5.7, 6.9], "optB88-vdW": [0.45, 0.79, 4.8, 6.3, 7.4], "RPBE": [0.41, 0.75, 5.3, 6.7, 7.7], "bonds_at_the_saddle": "C–H 1.43 Å", "log10_prefactor": 13.3}, {"step": "Al(CH3)2* + acac* → Al(acac)(CH3)2*", "times": "2", "note": "Its top isn't a converged saddle, but is held where a learned potential's was. In DFT further bonds parted beyond its top.", "rev-vdW-DF2": [-0.67, 0.38, 8.9, 9.6, 10.1], "r²SCAN+rVV10": [-0.75, 0.45, 8.2, 9.0, 9.6], "optB88-vdW": [-0.81, 0.33, 9.5, 10.1, 10.5], "RPBE": [-0.5, 0.44, 8.4, 9.1, 9.7], "log10_prefactor": 13.0}, {"step": "Al(acac)(CH3)2* → Al(acac)(CH3)2(g)", "times": "2", "rev-vdW-DF2": [2.26, 2.26, -3.2, 1.0, 4.0], "r²SCAN+rVV10": [2.79, 2.79, -8.8, -3.6, 0.0], "optB88-vdW": [2.18, 2.18, -2.4, 1.7, 4.6], "RPBE": [-0.41, 0.0, 13.0, 13.1, 13.1], "log10_prefactor": 20.9}, {"step": "CO* + O* → CO2*", "times": "1/4", "rev-vdW-DF2": [1.39, 1.67, -4.9, -1.8, 0.4], "r²SCAN+rVV10": [1.45, 1.85, -6.7, -3.3, -0.9], "optB88-vdW": [1.46, 1.68, -5.0, -1.9, 0.3], "RPBE": [1.5, 1.68, -4.9, -1.8, 0.3], "bonds_at_the_saddle": "O–C 1.69 Å", "log10_prefactor": 12.9}, {"step": "CO2* → CO2(g)", "times": "1/4", "rev-vdW-DF2": [0.5, 0.5, 10.9, 11.8, 12.4], "r²SCAN+rVV10": [0.74, 0.74, 8.3, 9.7, 10.6], "optB88-vdW": [0.45, 0.45, 11.4, 12.2, 12.8], "RPBE": [-0.37, 0.0, 13.0, 13.1, 13.1], "log10_prefactor": 16.2}, {"step": "Ru* → Ru(s)", "reaction_energy_eV": {"rev-vdW-DF2": -1.34, "r²SCAN+rVV10": -1.37, "optB88-vdW": -1.26, "RPBE": -1.24}}]}, {"dose": "Al(CH3)3", "sum": "2 Al(CH3)3(g) + 4 Al* → 6 Al(CH3)*", "steps": [{"step": "Al(CH3)3(g) → Al(CH3)3*", "times": "2", "rev-vdW-DF2": [-1.86, 0.0, 5.0, 4.9, 4.9], "r²SCAN+rVV10": [-2.34, 0.0, 5.0, 4.9, 4.9], "optB88-vdW": [-1.74, 0.0, 5.0, 4.9, 4.9], "RPBE": [-0.36, 0.0, 3.2, 2.6, 2.3]}, {"step": "Al(CH3)3* → Al(CH3)2* + CH3*", "times": "2", "note": "Its lowest proposed path had no saddle. Any further barrier is the height of a pose on that path over the lowest one. In DFT further bonds parted beyond its top.", "rev-vdW-DF2": [-0.64, 0.0, 13.0, 13.1, 13.1], "r²SCAN+rVV10": [-0.53, 0.0, 13.0, 13.1, 13.1], "optB88-vdW": [-0.56, 0.0, 13.0, 13.1, 13.1], "RPBE": [-0.73, 0.0, 13.0, 13.1, 13.1], "log10_prefactor": 13.1}, {"step": "Al(CH3)2* → Al(CH3)* + CH3*", "times": "2", "note": "Its lowest proposed path had no saddle. Any further barrier is the height of a pose on that path over the lowest one.", "rev-vdW-DF2": [-0.6, 0.0, 13.0, 13.1, 13.1], "r²SCAN+rVV10": [-0.62, 0.0, 13.0, 13.1, 13.1], "optB88-vdW": [-0.5, 0.0, 13.0, 13.1, 13.1], "RPBE": [-0.48, 0.0, 13.0, 13.1, 13.1], "log10_prefactor": 13.1}, {"step": "Al* + CH3* → Al(CH3)*", "times": "4", "rev-vdW-DF2": [-0.19, 0.6, 6.5, 7.7, 8.5], "r²SCAN+rVV10": [-0.16, 0.62, 6.3, 7.5, 8.3], "optB88-vdW": [-0.33, 0.54, 7.2, 8.2, 8.9], "RPBE": [-0.72, 0.5, 7.7, 8.6, 9.3], "bonds_at_the_saddle": "Al–C 2.50 Å", "log10_prefactor": 13.0}]}]}, "competing_reactions": {"fastest_steps_of_each_reactant_and_ligand": {"Ru(acac)2(CO)2*": [{"step": "Ru(acac)2(CO)2* → Ru(CH3C(O)CHC(CH2)O)(acac)(CO)2* + H*", "rev-vdW-DF2": [-1.63, 0.04, 13.0, 13.1, 13.1], "r²SCAN+rVV10": [-1.8, 0.05, 13.0, 13.1, 13.1], "optB88-vdW": [-1.52, 0.07, 13.0, 13.0, 13.0], "RPBE": [-0.78, 0.06, 13.0, 13.0, 13.1], "bonds_at_the_saddle": "C–H 1.41 Å", "log10_prefactor": 13.4}, {"step": "Ru(acac)2(CO)2* → Ru(acac)2(CO)* + CO*", "values": "as above"}, {"step": "Ru(acac)2(CO)2* → Ru(acac)(CO)2* + acac*", "note": "Its top is the highest of several saddles.", "rev-vdW-DF2": [-1.73, 0.7, 5.7, 7.0, 8.0], "r²SCAN+rVV10": [-1.67, 0.76, 5.0, 6.5, 7.6], "optB88-vdW": [-1.52, 0.62, 6.5, 7.7, 8.6], "RPBE": [-0.88, 0.78, 4.8, 6.3, 7.4], "bonds_at_the_saddle": "Ru–O 2.09 Å", "log10_prefactor": 13.2}, {"step": "Ru(acac)2(CO)2* → Ru(acac)2(CO)2(g)", "rev-vdW-DF2": [2.88, 2.88, -10.0, -4.5, -0.7], "r²SCAN+rVV10": [3.7, 3.7, -18.8, -11.7, -6.8], "optB88-vdW": [2.76, 2.76, -8.8, -3.5, 0.2], "RPBE": [-0.52, 0.0, 13.0, 13.1, 13.1], "log10_prefactor": 20.8}], "Al(CH3)3*": [{"step": "Al(CH3)3* → Al(CH3)2* + CH3*", "values": "as above"}, {"step": "Al(CH3)3* → Al(CH3)3(g)", "rev-vdW-DF2": [1.86, 1.86, -1.2, 2.2, 4.5], "r²SCAN+rVV10": [2.34, 2.34, -6.3, -2.0, 1.0], "optB88-vdW": [1.74, 1.74, 0.1, 3.3, 5.5], "RPBE": [0.36, 0.36, 13.0, 13.1, 13.1], "log10_prefactor": 18.5}], "acac*": [{"step": "acac* → CH3C(O)CHC(CH2)O* + H*", "rev-vdW-DF2": [-0.54, 0.24, 12.0, 12.2, 12.4], "r²SCAN+rVV10": [-0.72, 0.12, 13.0, 13.1, 13.1], "optB88-vdW": [-0.45, 0.34, 11.0, 11.4, 11.7], "RPBE": [-0.41, 0.34, 11.0, 11.4, 11.7], "bonds_at_the_saddle": "C–H 1.43 Å", "log10_prefactor": 14.4}], "CO*": [{"step": "CO* → CO(g)", "rev-vdW-DF2": [2.03, 2.03, -5.3, -1.7, 0.8], "r²SCAN+rVV10": [2.22, 2.22, -7.3, -3.4, -0.6], "optB88-vdW": [1.99, 1.99, -4.8, -1.3, 1.1], "RPBE": [1.65, 1.65, -1.2, 1.7, 3.7], "log10_prefactor": 16.2}, {"step": "CO* → C* + O*", "values": "as above"}], "CH3*": [{"step": "CH3* → CH2* + H*", "values": "as above"}, {"step": "CH3* → CH3(g)", "rev-vdW-DF2": [2.48, 2.48, -9.2, -4.7, -1.6], "r²SCAN+rVV10": [2.46, 2.46, -9.0, -4.5, -1.4], "optB88-vdW": [2.33, 2.33, -7.6, -3.4, -0.5], "RPBE": [1.78, 1.78, -1.7, 1.5, 3.7], "log10_prefactor": 17.1}]}, "the_precursor_alone": {"about": "One dose and purge of the precursor on the clean face at 400 °C, in rev-vdW-DF2's simulation.", "gases_given_off_less_taken_up_per_nm2": {"H2(g)": 13, "CO(g)": 11, "Ru(acac)2(CO)2(g)": -1.9}, "left_on_each_nm2": {"C2*": 5.2, "C*": 0.55, "CHC*": 0.12, "CH*": 0.067}, "one_of_its_routes": "Ru(acac)2(CO)2(g) → Ru(s) + 6 CO(g) + 7 H2(g) + 3 C2*", "steps": [{"step": "Ru(acac)2(CO)2(g) → Ru(acac)2(CO)2*", "values": "as above"}, {"step": "Ru(acac)2(CO)2* → Ru(CH3C(O)CHC(CH2)O)(acac)(CO)2* + H*", "values": "as above"}, {"step": "Ru(CH3C(O)CHC(CH2)O)(acac)(CO)2* → Ru(acac)(CO)2* + CH3C(O)CHC(CH2)O*", "note": "Its lowest proposed path had no saddle. Any further barrier is the height of a pose on that path over the lowest one.", "rev-vdW-DF2": [-0.63, 0.51, 7.4, 8.4, 9.0], "r²SCAN+rVV10": [-0.58, 0.58, 6.7, 7.7, 8.5], "optB88-vdW": [-0.45, 0.52, 7.3, 8.3, 8.9], "RPBE": [-0.52, 0.57, 6.7, 7.8, 8.5], "log10_prefactor": 12.8}, {"step": "Ru(acac)(CO)2* → Ru(acac)(CO)* + CO*", "values": "as above"}, {"step": "Ru(acac)(CO)* → Ru(acac)* + CO*", "values": "as above"}, {"step": "Ru(acac)* → Ru(CH3C(O)CHC(CH2)O)* + H*", "rev-vdW-DF2": [-0.72, 0.23, 10.7, 10.9, 11.0], "r²SCAN+rVV10": [-0.91, 0.08, 12.4, 12.2, 12.1], "optB88-vdW": [-0.56, 0.43, 8.6, 9.2, 9.5], "RPBE": [0.11, 1.06, 1.9, 3.6, 4.8], "bonds_at_the_saddle": "C–H 1.39 Å", "log10_prefactor": 12.9}, {"step": "Ru(CH3C(O)CHC(CH2)O)* → Ru* + CH3C(O)CHC(CH2)O*", "rev-vdW-DF2": [-0.05, 0.51, 7.1, 8.0, 8.7], "r²SCAN+rVV10": [-0.1, 0.51, 7.1, 8.0, 8.7], "optB88-vdW": [0.04, 0.51, 7.1, 8.0, 8.7], "RPBE": [0.18, 0.55, 6.7, 7.7, 8.4], "bonds_at_the_saddle": "Ru–O 2.33 Å", "log10_prefactor": 12.5}, {"step": "CH3C(O)CHC(CH2)O* → CH2C(O)CHC(CH2)O* + H*", "times": "2", "rev-vdW-DF2": [-0.6, 0.17, 11.9, 12.1, 12.2], "r²SCAN+rVV10": [-0.65, 0.18, 11.8, 12.0, 12.1], "optB88-vdW": [-0.53, 0.25, 11.0, 11.3, 11.5], "RPBE": [-0.47, 0.27, 10.9, 11.2, 11.4], "bonds_at_the_saddle": "C–H 1.44 Å", "log10_prefactor": 13.5}, {"step": "CH2C(O)CHC(CH2)O* → CH2C(O)CHC(CH)O* + H*", "times": "2", "rev-vdW-DF2": [0.43, 0.96, 4.6, 6.2, 7.2], "r²SCAN+rVV10": [0.42, 0.98, 4.4, 6.0, 7.1], "optB88-vdW": [0.56, 1.09, 3.3, 5.0, 6.3], "RPBE": [0.59, 1.13, 2.9, 4.7, 6.0], "bonds_at_the_saddle": "C–H 1.65 Å", "log10_prefactor": 14.6}, {"step": "CH2C(O)CHC(CH)O* → CH2C(O)CHC(C)O* + H*", "times": "2", "rev-vdW-DF2": [-0.2, 0.45, 9.4, 10.1, 10.6], "r²SCAN+rVV10": [-0.29, 0.41, 9.9, 10.5, 10.9], "optB88-vdW": [-0.16, 0.5, 8.9, 9.7, 10.2], "RPBE": [-0.2, 0.45, 9.4, 10.1, 10.5], "bonds_at_the_saddle": "C–H 1.62 Å", "log10_prefactor": 14.0}, {"step": "CH2C(O)CHC(C)O* → CH2C(CH)O* + CCO*", "times": "2", "rev-vdW-DF2": [0.13, 0.92, 5.1, 6.7, 7.9], "r²SCAN+rVV10": [0.21, 1.06, 3.6, 5.5, 6.9], "optB88-vdW": [0.12, 0.91, 5.2, 6.8, 8.0], "RPBE": [-0.25, 0.66, 7.9, 9.1, 9.9], "bonds_at_the_saddle": "C–C 1.93 Å", "log10_prefactor": 14.9}, {"step": "CH2C(CH)O* → CH2C(C)O* + H*", "times": "2", "rev-vdW-DF2": [-0.27, 0.37, 10.2, 10.7, 11.1], "r²SCAN+rVV10": [-0.33, 0.36, 10.3, 10.8, 11.2], "optB88-vdW": [-0.23, 0.41, 9.7, 10.3, 10.8], "RPBE": [-0.22, 0.41, 9.7, 10.3, 10.8], "bonds_at_the_saddle": "C–H 1.61 Å", "log10_prefactor": 14.0}, {"step": "CH2C(C)O* → CCO* + CH2*", "times": "2", "rev-vdW-DF2": [-0.27, 0.54, 8.8, 9.7, 10.3], "r²SCAN+rVV10": [-0.24, 0.63, 7.9, 9.0, 9.7], "optB88-vdW": [-0.24, 0.61, 8.1, 9.1, 9.8], "RPBE": [-0.49, 0.41, 10.3, 10.9, 11.3], "bonds_at_the_saddle": "C–C 1.91 Å", "log10_prefactor": 14.5}, {"step": "CCO* → CO* + C*", "times": "4", "rev-vdW-DF2": [-0.63, 0.38, 9.0, 9.6, 10.0], "r²SCAN+rVV10": [-0.81, 0.31, 9.7, 10.2, 10.6], "optB88-vdW": [-0.62, 0.43, 8.4, 9.2, 9.7], "RPBE": [-0.59, 0.44, 8.4, 9.1, 9.6], "bonds_at_the_saddle": "C–C 1.76 Å", "log10_prefactor": 13.0}, {"step": "CO* → CO(g)", "times": "6", "values": "as above"}, {"step": "CH2* → CH* + H*", "times": "2", "values": "as above"}, {"step": "Ru* → Ru(s)", "values": "as above"}, {"step": "CH* + C* → CHC*", "times": "3", "rev-vdW-DF2": [0.3, 1.35, -1.4, 1.1, 2.9], "r²SCAN+rVV10": [0.41, 1.48, -2.8, 0.0, 1.9], "optB88-vdW": [0.32, 1.36, -1.5, 1.1, 2.8], "RPBE": [0.26, 1.31, -0.9, 1.5, 3.2], "bonds_at_the_saddle": "C–C 2.12 Å", "log10_prefactor": 13.0}, {"step": "CHC* → C2* + H*", "times": "3", "rev-vdW-DF2": [0.48, 1.31, 0.7, 2.9, 4.5], "r²SCAN+rVV10": [0.42, 1.31, 0.7, 2.9, 4.5], "optB88-vdW": [0.52, 1.35, 0.3, 2.6, 4.2], "RPBE": [0.55, 1.37, 0.0, 2.4, 4.0], "bonds_at_the_saddle": "C–H 1.60 Å", "log10_prefactor": 14.4}, {"step": "C* + H* → CH*", "rev-vdW-DF2": [-0.05, 0.79, 4.9, 6.4, 7.5], "r²SCAN+rVV10": [0.04, 0.86, 4.2, 5.8, 7.0], "optB88-vdW": [-0.11, 0.79, 5.0, 6.4, 7.5], "RPBE": [-0.12, 0.78, 5.1, 6.6, 7.6], "bonds_at_the_saddle": "C–H 1.62 Å", "log10_prefactor": 13.4}, {"step": "2 H* → H2*, with no saddle by assumption", "times": "7", "note": "Many starts of H2* fell apart as they relaxed on the learned potential PET-MAD, so the simulation lets it split and rejoin with no saddle, beside any path that has one. DFT didn't test that.", "reaction_energy_eV": {"rev-vdW-DF2": 0.71, "r²SCAN+rVV10": 0.77, "optB88-vdW": 0.67, "RPBE": 0.66}}, {"step": "H2* → H2(g)", "times": "7", "rev-vdW-DF2": [0.52, 0.52, 9.1, 9.9, 10.5], "r²SCAN+rVV10": [0.69, 0.69, 7.3, 8.5, 9.3], "optB88-vdW": [0.44, 0.44, 9.9, 10.6, 11.1], "RPBE": [0.28, 0.28, 11.6, 12.0, 12.3], "log10_prefactor": 14.5}]}, "by_thermodynamics": {"about": "Each reactant's most favourable overall reaction by itself or with the film, whatever its rate, among the calculated solids and this network's gases, by rev-vdW-DF2's free energy at 300 °C.", "Ru(acac)2(CO)2": {"reaction": "Ru(acac)2(CO)2(g) → Ru(s) + 11/2 C(s) + 3 CO2(g) + 7/2 CH4(g)", "electronic energy, and free energy at 200, 300 and 400 °C with each gas at 1 bar, in eV": {"rev-vdW-DF2": [-3.04, -6.67, -7.35, -8.02], "r²SCAN+rVV10": [-2.85, -6.47, -7.16, -7.82], "optB88-vdW": [-2.87, -6.49, -7.18, -7.85], "RPBE": [-3.36, -6.99, -7.67, -8.34]}, "agreement": "The functionals agree on the sign at 300 °C, where they differ by up to 0.51 eV, or 7% of its mean size."}, "Al(CH3)3": {"reaction": "Ru(s) + Al(CH3)3(g) → RuAl(s) + 3/4 C(s) + 9/4 CH4(g)", "electronic energy, and free energy at 200, 300 and 400 °C with each gas at 1 bar, in eV": {"rev-vdW-DF2": [-2.53, -2.86, -2.93, -2.99], "r²SCAN+rVV10": [-2.71, -3.04, -3.11, -3.17], "optB88-vdW": [-2.4, -2.73, -2.8, -2.86], "RPBE": [-2.41, -2.74, -2.81, -2.88]}, "agreement": "The functionals agree on the sign at 300 °C, where they differ by up to 0.31 eV, or 11% of its mean size."}}, "decomposition_in_the_gas": {"method": "Single points in Gaussian bases in our DFT code, on PBE0-D3(BJ) structures, for the single steps that a search with the learned potential OrbMol-v2 found likeliest. Saddles have transition-state theory's rates, and bonds that break without one a ceiling, from rejoining at every collision. The rates are for 10 Pa of the vapour in 100 Pa of N2, and are forward ones alone, so less is lost where the products rejoin. Surfaces, chains and routes of several steps aren't counted, and can be far faster. Against 5 measured rates of silanes' and aluminium alkyls' eliminations at high pressure, the rates were off by a mean factor of 18.1 in ωB97M-V, 19.8 in PBE0-D3(BJ) and 86.0 in r²SCAN-D4. As free-energy barriers, in ωB97M-V, 8 differences between them of over 0.2 eV (0.68 on average) were 29% off, and 100% had the right sign. So ωB97M-V missed our pass mark (tenfold, with differences under 50% off and 85% right in sign). No transition metal's rate was checked, nor the slowing at low pressure. These rates aren't in the simulation.", "Ru(acac)2(CO)2": {"fastest_at_400_°C": "Ru(acac)2(CO)2 → Ru(acac)2(CO) + CO", "log10 of a ceiling on the calculated channels' forward rate per second at 200, 300 and 400 °C": {"ωB97M-V": [0.8, 3.8, 5.8], "PBE0-D3(BJ)": [-1.2, 2.2, 4.5], "r²SCAN-D4": [-3.8, 0.0, 2.6], "ωB97M(2)": [-1.1, 2.2, 4.6], "CCSD(T)": [-0.4, 2.8, 5.1]}}, "Al(CH3)3": {"fastest_at_400_°C": "Al(CH3)3 → Al(CH3)2 + CH3", "log10 of a ceiling on the calculated channels' forward rate per second at 200, 300 and 400 °C": {"ωB97M-V": [-21.6, -14.8, -9.9], "PBE0-D3(BJ)": [-18.9, -12.6, -8.1], "r²SCAN-D4": [-17.6, -11.4, -7.1], "ωB97M(2)": [-21.1, -14.3, -9.6], "CCSD(T)": [-20.3, -13.7, -9.0]}}}}, "simulated_growth": {"about": "Simulated every 25 °C. Growth is the metal's atoms a nm² in the last cycle, and counts from 0.15. It's unlimited, as in chemical vapour deposition, if it's over 30 or if a dose of the precursor by itself still deposits over a quarter as much after 200 to 1,900 s of it, on the shared steps, which lack any traps or routes that this cycle's add. That deposit may then still be changing, by tenfold or more. What one reactant deposits otherwise is named at about that share, and etching is a net loss of the metal. Such rates assume an endless supply of gas. Self-limited growth needn't be saturated, since the cycle may clear the residues that stop a reactant by itself. A window is where growth is self-limited, the metal's share of the deposit is within 9 at.% of the film's, the precursor doesn't go on depositing with its residues, and no foreign solid is named. One is named only if it's favoured at the end of every dose (in unlimited growth, of the precursor's), among the elements and the incomplete set of compounds, nearly all binary, that were calculated. The face also has to hold over one atom a nm² of each of its foreign elements, even if only in whole ligands, so a solid may be favoured within a window too. Of several, the one that gains most for each of its atoms is named, though another may be more stable. All four functionals put every checked deposition from a halide, a carbonyl or RuO4 too far uphill, by about half of its enthalpy's mean size, so a lack of growth, or etching, may be false even where they agree.", "doubt": "The precursor's carbon has no sink in the model's main runs, so any that stays shuts the face, and limits the growth by assumption. A lack of deposition by the precursor alone, or a window's upper end, is therefore no sign that it's stable. In the other limit, if its carbon can also become graphite with no barrier, which may be too easy, the precursor alone first goes on depositing at 175 °C in rev-vdW-DF2. Only bare C atoms and chains become graphite, so any other fragments can jam the face, and delay that by over 100 K.", "rev-vdW-DF2": {"outcomes": {"50 to 275 °C": "no growth of Ru, with solid C favoured", "300 to 325 °C": "no growth of Ru, with solid C favoured; the co-reactant by itself, from the clean face, goes on depositing its own metal", "350 to 650 °C": "the cycles deposit an excess of the co-reactant's metal, with solid C favoured; the co-reactant by itself, from the clean face, goes on depositing its own metal"}, "°C": [100, 150, 200, 250, 300, 350, 400], "Ru in a cycle": [0, 0, 0, 0, 0, 0, 0], "Al in a cycle": [0, 0, 0, 0.021, 0.28, 2.5, 16], "Ru from the precursor alone, with no sink for its carbon": [0, 0, 0, 0, 0, 0, 0], "Ru from the precursor alone, if its residues can form solids, and its carbon graphite, with no barrier": [0, 0.061, 2.5, 49, 460, 2900, 14000], "atoms from Al(CH3)3 alone, in one dose after a long exposure of the clean face": [0, 0, 0, 0.017, 0.25, 2.4, 16], "C left in broken ligands by its first dose": [12, 14, 18, 14, 12, 12, 11], "at_325_°C_where_the_cycles_give_no_growth": {"left_on_each_nm2": {"Al*": 16, "Al(CH3)*": 8.7, "C2*": 3.8, "CHC*": 2.0}}}, "r²SCAN+rVV10": {"outcomes": {"50 to 300 °C": "no growth of Ru, with solid C favoured", "325 to 350 °C": "no growth of Ru, with solid C favoured; the co-reactant by itself, from the clean face, goes on depositing its own metal", "375 to 650 °C": "the cycles deposit an excess of the co-reactant's metal, with solid C favoured; the co-reactant by itself, from the clean face, goes on depositing its own metal"}, "°C": [100, 150, 200, 250, 300, 350, 400], "Ru in a cycle": [0, 0, 0, 0, 0, 0, 0], "Al in a cycle": [0, 0, 0, 0.0054, 0.085, 0.7, 5.6], "Ru from the precursor alone, with no sink for its carbon": [0, 0, 0, 0, 0, 0, 0], "Ru from the precursor alone, if its residues can form solids, and its carbon graphite, with no barrier": [0, 0.011, 0.47, 11, 160, 1400, 8300], "atoms from Al(CH3)3 alone, in one dose after a long exposure of the clean face": [0, 0, 0, 0, 0.071, 0.71, 5.5], "C left in broken ligands by its first dose": [13, 12, 16, 16, 12, 12, 12], "at_350_°C_where_the_cycles_give_no_growth": {"left_on_each_nm2": {"Al*": 16, "Al(CH3)*": 8.8, "C2*": 3.8, "CHC*": 1.9}}}, "optB88-vdW": {"outcomes": {"50 to 275 °C": "no growth of Ru, with solid C favoured", "300 to 325 °C": "no growth of Ru, with solid C favoured; the co-reactant by itself, from the clean face, goes on depositing its own metal", "350 to 650 °C": "the cycles deposit an excess of the co-reactant's metal, with solid C favoured; the co-reactant by itself, from the clean face, goes on depositing its own metal"}, "°C": [100, 150, 200, 250, 300, 350, 400], "Ru in a cycle": [0, 0, 0, 0, 0, 0, 0], "Al in a cycle": [0, 0, 0, 0.027, 0.32, 2.3, 13], "Ru from the precursor alone, with no sink for its carbon": [0, 0, 0, 0, 0, 0, 0], "Ru from the precursor alone, if its residues can form solids, and its carbon graphite, with no barrier": [0, 0.21, 8.0, 130, 960, 4900, 22000], "atoms from Al(CH3)3 alone, in one dose after a long exposure of the clean face": [0, 0, 0, 0.023, 0.29, 2.3, 13], "C left in broken ligands by its first dose": [12, 15, 17, 12, 12, 11, 11], "at_325_°C_where_the_cycles_give_no_growth": {"left_on_each_nm2": {"Al*": 16, "Al(CH3)*": 8.6, "C2*": 4.5, "CHC*": 1.4}}}, "RPBE": {"outcomes": {"50 to 350 °C": "no growth of Ru, with solid C favoured", "375 to 425 °C": "no growth of Ru, with solid C favoured; the co-reactant by itself, from the clean face, goes on depositing its own metal", "450 to 650 °C": "the cycles deposit an excess of the co-reactant's metal, with solid C favoured; the co-reactant by itself, from the clean face, goes on depositing its own metal"}, "°C": [100, 150, 200, 250, 300, 350, 400], "Ru in a cycle": [0, 0, 0, 0, 0, 0, 0], "Al in a cycle": [0, 0, 0, 0, 0.012, 0.088, 0.45], "Ru from the precursor alone, with no sink for its carbon": [0, 0, 0, 0, 0, 0, 0], "Ru from the precursor alone, if its residues can form solids, and its carbon graphite, with no barrier": [0, 0, 0, 0, 0, 0, 0], "atoms from Al(CH3)3 alone, in one dose after a long exposure of the clean face": [0, 0, 0, 0, 0.01, 0.077, 0.43], "C left in broken ligands by its first dose": [0, 0, 0, 0, 0, 0, 0], "at_400_°C_where_the_cycles_give_no_growth": {"left_on_each_nm2": {"Al*": 16, "Al(CH3)*": 6.9, "C2*": 2.9, "C*": 1.4}}}, "rev-vdW-DF2, if every adsorbate crowds every other": {"50 to 325 °C": "no growth of Ru, with solid C favoured", "350 to 650 °C": "no growth of Ru, with solid RuAl favoured"}}, "one_simulated_cycle": {"about": "Cycle 3 of rev-vdW-DF2's simulation at 400 °C, on each nm². Only the largest amounts are given.", "doses": [{"dose": "Ru(acac)2(CO)2", "gases_given_off_less_taken_up": {"H2(g)": 0.29, "C2H2(g)": 0.081}, "left_after_its_purge": {"Al*": 16, "Al(CH3)*": 7.8, "C2*": 6.1, "CHC*": 0.2, "CH*": 0.15, "C*": 0.057}}, {"dose": "Al(CH3)3", "gases_given_off_less_taken_up": {"H2(g)": 48, "C2H2(g)": 24, "Al(CH3)3(g)": -16, "CH4(g)": 0.028}, "left_after_its_purge": {"Al*": 16, "Al(CH3)*": 8.0, "C2*": 5.9, "CHC*": 0.34, "CH*": 0.25, "C*": 0.057}}]}, "simulated_window_up_to_400_°C": {"rev-vdW-DF2": "none", "r²SCAN+rVV10": "none", "optB88-vdW": "none", "RPBE": "none", "agreement": "No functional has one.", "rev-vdW-DF2, if every adsorbate crowds every other": "none"}}